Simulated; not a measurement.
{"series": "Exchange of Br in MBr4 with H2, in the gas", "what_changes": "the central atom, M", "about": "These values are gathered from the members' own records, and the series may have further members that aren't given here. A pair of members is compared in the methods that have both. The methods disagree on it if two put it in opposite orders, each by more than any stated margin, and it's otherwise too close to tell if one is within that margin. Signs are counted likewise. A percentage is null where the mean size is within the margin. Agreement between methods doesn't show that they're right.", "quantities": [{"quantity": "the reaction's enthalpy at 298 K, in kJ/mol", "methods_and_checks": ["Single points, in Gaussian bases, on PBE0-D3(BJ) structures, with shared vibrational and spin–orbit terms. CCSD(T) is in a triple-zeta basis, with MP2's correction to quadruple zeta. A member may never have been made. The check that follows covers only the members that are marked as within it. On 30 measured exchange enthalpies (nearly all the mean, per ligand, of replacing all of a centre's halides, methyls or hydrides with HF or water), ωB97M-V is off by a mean of 5 kJ/mol (11%), and passes the marks that were set beforehand."], "members": [{"member": "TiBr4", "ωB97M-V": 151.7, "PBE0-D3(BJ)": 167.4, "r²SCAN-D4": 182.5, "ωB97M(2)": 179.6, "CCSD(T)": 168.9}, {"member": "MoBr4", "ωB97M-V": 98.9, "PBE0-D3(BJ)": 110.1, "r²SCAN-D4": 120.5, "ωB97M(2)": 115.9, "CCSD(T)": 104.5}, {"member": "WBr4", "ωB97M-V": 99.6, "PBE0-D3(BJ)": 108.0, "r²SCAN-D4": 117.1, "ωB97M(2)": 111.9, "CCSD(T)": 106.8}], "agreement": {"margin": 4.0, "all methods": {"on_each_member's_sign": {"agree": 3, "disagree": 0}, "on_each_pair's_order": {"agree": 2, "disagree": 0, "too_close_to_tell": 1}}, "PBE0-D3(BJ) against ωB97M-V": {"on_each_member's_sign": {"agree": 3, "disagree": 0}, "on_each_pair's_order": {"agree": 2, "disagree": 0, "too_close_to_tell": 1}, "mean_difference": 11.8, "mean_absolute_difference_as_percent_of_the_mean_size": 10.1, "mean_absolute_difference_in_changes_between_members_as_percent_of_their_mean_size": 13.8}, "r²SCAN-D4 against ωB97M-V": {"on_each_member's_sign": {"agree": 3, "disagree": 0}, "on_each_pair's_order": {"agree": 2, "disagree": 0, "too_close_to_tell": 1}, "mean_difference": 23.3, "mean_absolute_difference_as_percent_of_the_mean_size": 20.0, "mean_absolute_difference_in_changes_between_members_as_percent_of_their_mean_size": 25.2}, "ωB97M(2) against ωB97M-V": {"on_each_member's_sign": {"agree": 3, "disagree": 0}, "on_each_pair's_order": {"agree": 2, "disagree": 0, "too_close_to_tell": 1}, "mean_difference": 19.1, "mean_absolute_difference_as_percent_of_the_mean_size": 16.3, "mean_absolute_difference_in_changes_between_members_as_percent_of_their_mean_size": 29.5}, "CCSD(T) against ωB97M-V": {"on_each_member's_sign": {"agree": 3, "disagree": 0}, "on_each_pair's_order": {"agree": 2, "disagree": 0, "too_close_to_tell": 1}, "mean_difference": 10.0, "mean_absolute_difference_as_percent_of_the_mean_size": 8.6, "mean_absolute_difference_in_changes_between_members_as_percent_of_their_mean_size": 22.0}}}, {"quantity": "the saddle point's enthalpy over the separate reactants at 298 K, in kJ/mol", "methods_and_checks": ["Single points, in Gaussian bases, on PBE0-D3(BJ) structures, with shared vibrational and spin–orbit terms. CCSD(T) is in a triple-zeta basis, with MP2's correction to quadruple zeta. A member may never have been made. The check that follows covers only the members that are marked as within it. A check on 9 measured activation energies (of β-hydride elimination from alkyls of B, Al and Ga, and of the decay of SiH4, Si2H6 and GeH4) missed its marks, as only 5 gave a saddle in PBE0. With ωB97M-V added for such saddles, 9 of the same cases give one, and ωB97M-V is off by a mean of 10 kJ/mol (6.3%), and most on Si2H6, whose saddle lies under its products. Its changes between like molecules are 83% off, and too few are clear for a verdict. Any complex of the two reactants isn't calculated here. Where a Lewis acid meets a base such as NH3 or H2O, the barrier from their complex can be higher by 100 kJ/mol or more."], "members": [{"member": "TiBr4", "ωB97M-V": 166.0, "PBE0-D3(BJ)": 163.7, "r²SCAN-D4": 174.1, "ωB97M(2)": 185.1, "CCSD(T)": 176.6}, {"member": "MoBr4", "note": "PBE0-D3(BJ) gave no saddle here that could be followed down to both sides, so for this barrier the structures and vibrations of the saddle and the reactants are ωB97M-V's. Oxidative addition followed by reductive elimination, a common path on a centre with d electrons to spare, wasn't searched.", "ωB97M-V": 120.9, "PBE0-D3(BJ)": 107.3, "r²SCAN-D4": 113.2, "ωB97M(2)": 125.5, "CCSD(T)": 121.2}, {"member": "WBr4", "note": "PBE0-D3(BJ) gave no saddle here that could be followed down to both sides, so for this barrier the structures and vibrations of the saddle and the reactants are ωB97M-V's. Oxidative addition followed by reductive elimination, a common path on a centre with d electrons to spare, wasn't searched.", "ωB97M-V": 114.7, "PBE0-D3(BJ)": 100.1, "r²SCAN-D4": 106.5, "ωB97M(2)": 117.0, "CCSD(T)": 117.7}], "agreement": {"margin": 4.0, "all methods": {"on_each_member's_sign": {"agree": 3, "disagree": 0}, "on_each_pair's_order": {"agree": 2, "disagree": 0, "too_close_to_tell": 1}}, "PBE0-D3(BJ) against ωB97M-V": {"on_each_member's_sign": {"agree": 3, "disagree": 0}, "on_each_pair's_order": {"agree": 3, "disagree": 0}, "mean_difference": -10.2, "mean_absolute_difference_as_percent_of_the_mean_size": 7.6, "mean_absolute_difference_in_changes_between_members_as_percent_of_their_mean_size": 24.0}, "r²SCAN-D4 against ωB97M-V": {"on_each_member's_sign": {"agree": 3, "disagree": 0}, "on_each_pair's_order": {"agree": 3, "disagree": 0}, "mean_difference": -2.6, "mean_absolute_difference_as_percent_of_the_mean_size": 6.0, "mean_absolute_difference_in_changes_between_members_as_percent_of_their_mean_size": 31.8}, "ωB97M(2) against ωB97M-V": {"on_each_member's_sign": {"agree": 3, "disagree": 0}, "on_each_pair's_order": {"agree": 3, "disagree": 0}, "mean_difference": 8.67, "mean_absolute_difference_as_percent_of_the_mean_size": 6.5, "mean_absolute_difference_in_changes_between_members_as_percent_of_their_mean_size": 32.7}, "CCSD(T) against ωB97M-V": {"on_each_member's_sign": {"agree": 3, "disagree": 0}, "on_each_pair's_order": {"agree": 2, "disagree": 0, "too_close_to_tell": 1}, "mean_difference": 4.63, "mean_absolute_difference_as_percent_of_the_mean_size": 3.5, "mean_absolute_difference_in_changes_between_members_as_percent_of_their_mean_size": 20.1}}}]}